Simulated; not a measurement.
{"formula": "Na2ScPuO6", "space_group": "R-3", "property": "refractive index and optical absorption", "method": {"name": "r²SCAN by independent particles, moved to HSE06's gap, without excitons, local fields, phonons or spin–orbit coupling", "program": "dft", "known_error": "We have no test on magnets, and in our tests on 54 other crystals with direct gaps over 1.2 eV, it missed the refractive index measured below the gap by 3% on average."}, "notes": ["In a magnet one shift for all transitions is crude, and those within an ion's own shell, which colour many such crystals, are missing. With Pu, spin–orbit coupling could lower the edge by anything from almost nothing to about 1.2 eV, and no value from this spectrum is corrected for that. If p, d or f levels of Pu form a band edge, spin–orbit coupling mixes them, which can brighten a weak or forbidden transition, though not one that parity forbids. r²SCAN misplaces the f levels of Pu, so the transitions from or to them are unreliable.", "Spin–orbit coupling, which is left out, splits a partly filled f shell, and may change the gap and this spectrum markedly.", "The onsets share the error of HSE06's gap. We have no test on such magnets, and in our tests on four magnetic dioxides of actinides HSE06 missed the measured gap by 0.3 eV on average.", "The remaining notes are on the crystal's structure and ground state.", "A partly filled 5f shell has several states in r²SCAN, and a calculation can end in one that is up to 0.1 eV per atom above the lowest, with another gap and another ranking of the magnetic orders.", "r²SCAN puts the filled 5f levels of plutonium too high and the empty ones too low, so the real gap may be much wider than r²SCAN's, as it was by 1.5 to 2 eV in our tests of three dioxides.", "With spin–orbit coupling a gap in r²SCAN is usually too narrow, so it needn't be nearer the real one than the gap without.", "r²SCAN can choose the wrong magnetic order, or give one to a crystal that really has none."], "caution": "The crystal's structure or ground state is in some doubt; see the notes after the results.", "structure": {"cell": {"a": 5.623, "c": 13.9}, "sites": [["Na", "6c", 0, 0, 0.2531], ["Sc", "3a", 0, 0, 0], ["Pu", "3b", 0, 0, 0.5], ["O", "18f", 0.0105, 0.4244, 0.2487]], "relaxed_in": "r²SCAN", "starting_structure": "a calculated one from the Alexandria database"}, "values": {"refractive_index_at_long_wavelengths": 2.22, "electronic_permittivity": 4.92, "refractive_index_at_589_nm": 2.37, "birefringence_at_long_wavelengths": 0.0, "birefringence_at_589_nm": 0.003, "abbe_number": 9.1, "onset_of_direct_absorption_at_1_per_μm_eV": 3.16, "onset_above_band_gap_eV": 0.08, "onset_of_direct_absorption_at_10_per_μm_eV": 3.23, "direct_absorption_at_589_nm_per_μm": 0, "efficiency_of_an_ideal_solar_cell_0.5_μm_thick_by_direct_absorption_percent": 2.9}, "ground_state": {"method": "r²SCAN", "program": "dft", "energy_above_hull_meV_per_atom": 33, "magnetic_order": "antiferromagnetic"}, "notes_on_the_results": {"notes": ["Every transition is moved up by 1.09 eV, which makes the least direct gap 3.16 eV, as in HSE06. The band gap in HSE06 is 3.09 eV, and without phonons nothing is absorbed between the two.", "The transition across r²SCAN's least direct gap is weak: its Kane energy 2|p|²/m is 0.05 eV, as a mean over polarisations (0.05 across c and 0.04 along c). No transition at that point up to 3.0 eV higher has a mean Kane energy of 1 eV. But absorption is strong just above that gap, so the transition across the least direct gap doesn't describe the edge.", "The polarisations' onsets lie close together: their spread, from where one reaches 1 per μm to where all do, is 0.01 eV.", "Up to 10 eV, the mean ε₂, smoothed by 0.1 eV, has 7 peaks, of which the lowest in energy and the most prominent are 6.0 at 3.6 eV, 5.6 at 6.2 eV, 8.0 at 7.6 eV and 3.9 at 8.7 eV.", "Sunlight (AM1.5G) offers 1.4 mA/cm² above the band gap of 3.09 eV, of which a film 500 nm thick on a mirror, with no reflection at its front, absorbs 1.2 by direct transitions. With only the radiative loss of a perfect absorber with that gap, a film's efficiency would be 2.9%.", "The remaining notes are on the crystal's structure and ground state.", "The ground state's moments on plutonium are the spins alone, without the orbital moments that spin–orbit coupling brings. The real moments on plutonium, and their order, may be quite different, or they may vanish."]}, "run_times": {"this_property": ["HSE06 single point with band energies, 2 runs (20 atoms, 32 k-points, bands at 2 k-points, spin-polarised): 1.9 to 2.8 min each on 16 vCPUs (AMD EPYC).", "PBEsol+U single point, 2 runs (20 atoms, 16 k-points, spin-polarised): 8 to 14 s each on 4 vCPUs (Intel Xeon).", "PBEsol+U search for the lowest filling of the orbitals (20 atoms, 16 k-points, spin-polarised, light settings): 15 s on 4 vCPUs (Intel Xeon).", "r²SCAN single point with independent-particle optics, 2 runs (20 atoms, 196 k-points, spin-polarised): 28 s (1 k-point for the optics, 62 empty bands) and 6.6 min (91 empty bands, k·p interpolation between the k-points) on 16 vCPUs (AMD EPYC).", "Together these used 3.2 vCPU-hours."]}}